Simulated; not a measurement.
{"material": "amorphous Ta₀.₈Hf₀.₂O₂.₀₆N₀.₂₃ on 4H-SiC", "family": "amorphous insulators on GaN and silicon carbide", "design": {"channel": "4H-SiC", "host": "Ta", "guest": "Hf", "share": 0.2, "nitrogen": 0.1}, "what": "one cell of amorphous Ta₀.₈Hf₀.₂O₂.₀₆N₀.₂₃", "formula": "Hf6Ta24N6O63", "method": "Quenched from the melt with the learned potential PET-MAD, which also gave the vibrations, and relaxed with its cell in r²SCAN (our DFT code). The gap with vibrations is from one snapshot, so its difference from the gap at rest is noisy. A gap is at Γ. It passes over one filled level for every 20 anions, and up to as many empty ones that are spread over fewer than ten atoms. The optical permittivity is from r²SCAN in VASP.", "check_against_measurements": {"summary": "Barriers for holes were compared with 18 photoemission values from three groups, mostly of simple oxides on GaN. A change of insulator within one group's values was 0.63 eV off, against 1.03 eV for predicting no change, but among the metal oxides alone it was hardly better than predicting no change. Barriers for electrons failed the same check (1.6 eV off, no better than no change), and oxynitrides, the interface's own dipole and the other properties are unchecked.", "properties": {"barrier for holes": {"bar": "missed, with an error in a change of 0.63 eV, where 0.5 was allowed and predicting no change gives 1.03", "least_change_taken_as_resolved": "0.65 eV"}}, "failed": {"barrier for electrons": "an error in a change of 1.63 eV, against a bar of 0.50 and 1.60 for predicting no change"}}, "known_limit": "Against 12 measured cases on GaN and SiC, ten of this method's conduction edges were within about 0.8 eV, as often high as low. MgO's was about 3 eV too low, and that of an oxide of Al and Ti 1.5 eV too high. So a change in the barrier for electrons between insulators was no better than predicting none.", "caveats": ["By our own rule, a cell is partly crystallised if its cations' strongest Bragg peak is over half a perfect crystal's. Glassy ones have 0.15 to 0.4 of it, and some lie between.", "The hybrid's gaps of these glasses can miss those of real films by about 2 eV either way. Silica's is 9.9 eV against a measured 8.9 (Afanas'ev and Stesmans, 2000), and MgO's barriers on GaN are 2.3 eV for holes and 0.1 for electrons, against a measured 1.2 and 2.8 (Supardan and colleagues, 2019)."], "quench_ps": 14.4, "partly_crystallised": false, "density_g_cm3": 7.607, "optical_permittivity_zz": 4.266, "gap_ev": {"r2scan": 3.424, "hse06": 4.359, "dielectric_dependent_pbe0": 4.989, "dielectric_dependent_pbe0_with_vibrations": 4.938}, "cations": {"Hf": {"anions_around": 6.333, "median_bond_angstrom": 2.08}, "Ta": {"anions_around": 5.625, "median_bond_angstrom": 1.971}}, "largest_force_left_ev_angstrom": 0.058, "structure_from_learned_potential": {"lattice_angstrom": [[11.302, 0.0, 0.0], [0.0, 11.302, 0.0], [0.0, 0.0, 11.302]], "sites_fractional": [["O", 0.9748, 0.6146, 0.8365], ["Ta", 0.0748, 0.0513, 0.9013], ["N", 0.2216, 0.2423, 0.5564], ["O", 0.8729, 0.3617, 0.8957], ["Ta", 0.08, 0.2571, 0.6447], ["O", 0.1108, 0.0181, 0.4445], ["N", 0.8709, 0.5635, 0.3071], ["Ta", 0.0758, 0.5774, 0.6899], ["O", 0.7588, 0.0376, 0.06], ["O", 0.902, 0.9839, 0.4737], ["Ta", 0.7777, 0.9808, 0.2133], ["O", 0.0255, 0.4171, 0.6722], ["O", 0.0517, 0.1353, 0.7578], ["O", 0.1051, 0.6933, 0.2401], ["O", 0.8302, 0.1121, 0.8275], ["Ta", 0.4914, 0.9358, 0.1926], ["Ta", 0.705, 0.0045, 0.8932], ["Ta", 0.0374, 0.8841, 0.5381], ["O", 0.3284, 0.0018, 0.2512], ["Ta", 0.353, 0.3354, 0.8166], ["O", 0.6688, 0.0257, 0.7192], ["O", 0.6348, 0.1869, 0.921], ["O", 0.1963, 0.3125, 0.8004], ["Hf", 0.4671, 0.6668, 0.2315], ["N", 0.2318, 0.0084, 0.8986], ["O", 0.5525, 0.9251, 0.8939], ["O", 0.615, 0.0194, 0.2838], ["O", 0.2036, 0.818, 0.4674], ["O", 0.4091, 0.4241, 0.4355], ["O", 0.3871, 0.2651, 0.9707], ["O", 0.797, 0.1286, 0.3124], ["O", 0.3393, 0.6741, 0.3781], ["Hf", 0.3954, 0.6203, 0.7453], ["N", 0.6071, 0.8497, 0.1071], ["N", 0.9597, 0.1888, 0.5375], ["O", 0.9332, 0.6694, 0.0845], ["O", 0.5314, 0.6292, 0.062], ["O", 0.7802, 0.8631, 0.8915], ["O", 0.4337, 0.2339, 0.71], ["O", 0.3327, 0.2351, 0.3578], ["Ta", 0.3784, 0.3053, 0.5502], ["Ta", 0.0697, 0.2752, 0.1498], ["Hf", 0.9108, 0.7934, 0.7944], ["O", 0.5077, 0.194, 0.4994], ["O", 0.1869, 0.494, 0.3375], ["O", 0.1555, 0.9174, 0.6697], ["Ta", 0.9728, 0.1165, 0.3638], ["O", 0.7498, 0.5576, 0.9867], ["Ta", 0.1667, 0.6658, 0.3911], ["Ta", 0.7504, 0.2856, 0.8235], ["O", 0.4783, 0.8255, 0.3298], ["O", 0.0002, 0.7653, 0.4186], ["O", 0.2286, 0.321, 0.1669], ["O", 0.7005, 0.0884, 0.5142], ["O", 0.5416, 0.239, 0.2176], ["O", 0.4203, 0.4845, 0.8791], ["O", 0.777, 0.2532, 0.6661], ["Ta", 0.2597, 0.0857, 0.3696], ["Hf", 0.5333, 0.0396, 0.6053], ["O", 0.5947, 0.3785, 0.0389], ["O", 0.7035, 0.3541, 0.366], ["O", 0.4795, 0.0604, 0.0751], ["Hf", 0.9203, 0.5251, 0.9817], ["O", 0.9113, 0.9329, 0.6739], ["O", 0.015, 0.7371, 0.6515], ["O", 0.3618, 0.4374, 0.6655], ["O", 0.0089, 0.9009, 0.9026], ["Ta", 0.8309, 0.0858, 0.6194], ["O", 0.608, 0.6032, 0.3172], ["O", 0.2146, 0.5928, 0.7672], ["O", 0.1253, 0.5826, 0.5312], ["O", 0.4043, 0.9973, 0.7186], ["O", 0.8061, 0.8194, 0.2522], ["O", 0.1261, 0.1424, 0.2751], ["Ta", 0.3871, 0.8254, 0.4834], ["O", 0.3491, 0.7581, 0.6344], ["Ta", 0.9312, 0.7045, 0.2458], ["O", 0.7721, 0.6985, 0.7253], ["Ta", 0.6736, 0.5762, 0.6855], ["O", 0.0486, 0.1561, 0.0335], ["O", 0.0191, 0.4148, 0.0785], ["O", 0.3555, 0.9947, 0.4848], ["O", 0.5573, 0.6643, 0.844], ["O", 0.3982, 0.5061, 0.2011], ["Ta", 0.5219, 0.2188, 0.0527], ["Ta", 0.5957, 0.5139, 0.9493], ["Ta", 0.2847, 0.9071, 0.7764], ["Ta", 0.5059, 0.7858, 0.9769], ["O", 0.3905, 0.8015, 0.1082], ["Hf", 0.6351, 0.1918, 0.3638], ["O", 0.9449, 0.0008, 0.2351], ["O", 0.752, 0.53, 0.5451], ["O", 0.5272, 0.6077, 0.6217], ["O", 0.3575, 0.7724, 0.8647], ["O", 0.9622, 0.2721, 0.2766], ["Ta", 0.3119, 0.4039, 0.2926], ["O", 0.5349, 0.8766, 0.5465], ["Ta", 0.7317, 0.5144, 0.3794], ["N", 0.6601, 0.4389, 0.7923]]}, "structure_after_r2scan": {"lattice_angstrom": [[11.336, 0.145, -0.364], [0.145, 11.086, -0.164], [-0.364, -0.164, 11.316]], "sites_fractional": [["O", 0.9795, 0.6214, 0.8388], ["Ta", 0.0719, 0.0654, 0.8818], ["N", 0.2211, 0.2253, 0.539], ["O", 0.8921, 0.3739, 0.8988], ["Ta", 0.0801, 0.2566, 0.6251], ["O", 0.0991, 0.0069, 0.4231], ["N", 0.8645, 0.5546, 0.3099], ["Ta", 0.079, 0.5786, 0.6937], ["O", 0.6938, 0.0728, 0.0712], ["O", 0.9028, 0.9775, 0.4613], ["Ta", 0.7304, 0.96, 0.2121], ["O", 0.0257, 0.4175, 0.6606], ["O", 0.0262, 0.1396, 0.7313], ["O", 0.0977, 0.675, 0.2501], ["O", 0.8518, 0.1249, 0.8828], ["Ta", 0.4532, 0.9471, 0.1945], ["Ta", 0.7195, 0.017, 0.9009], ["Ta", 0.0395, 0.8797, 0.5324], ["O", 0.3095, 0.0104, 0.2588], ["Ta", 0.3608, 0.3266, 0.8089], ["O", 0.6863, 0.0295, 0.7304], ["O", 0.6375, 0.1986, 0.8986], ["O", 0.2033, 0.2987, 0.7833], ["Hf", 0.4678, 0.6659, 0.2308], ["N", 0.2328, 0.0342, 0.8789], ["O", 0.5726, 0.9206, 0.9005], ["O", 0.5867, 0.0158, 0.2952], ["O", 0.202, 0.8094, 0.4673], ["O", 0.4331, 0.4124, 0.4279], ["O", 0.411, 0.2516, 0.9517], ["O", 0.7746, 0.1164, 0.3096], ["O", 0.3447, 0.6623, 0.3888], ["Hf", 0.3964, 0.618, 0.7449], ["N", 0.6047, 0.8626, 0.1243], ["N", 0.9573, 0.1933, 0.511], ["O", 0.9226, 0.6859, 0.0934], ["O", 0.54, 0.6337, 0.066], ["O", 0.8102, 0.8798, 0.9183], ["O", 0.4434, 0.2307, 0.6971], ["O", 0.3335, 0.2329, 0.3606], ["Ta", 0.3798, 0.3032, 0.5394], ["Ta", 0.0664, 0.2781, 0.1459], ["Hf", 0.9131, 0.8003, 0.7937], ["O", 0.5091, 0.1856, 0.5008], ["O", 0.1998, 0.4729, 0.3438], ["O", 0.1588, 0.9291, 0.6576], ["Ta", 0.9544, 0.1041, 0.3305], ["O", 0.7569, 0.5484, 0.0032], ["Ta", 0.1738, 0.6483, 0.3966], ["Ta", 0.7711, 0.2849, 0.8305], ["O", 0.4569, 0.8265, 0.3287], ["O", 0.9974, 0.7505, 0.4239], ["O", 0.2332, 0.3078, 0.1616], ["O", 0.7019, 0.0861, 0.5174], ["O", 0.5398, 0.243, 0.2134], ["O", 0.4282, 0.4792, 0.8737], ["O", 0.8009, 0.2454, 0.6771], ["Ta", 0.2419, 0.0932, 0.3877], ["Hf", 0.5443, 0.0424, 0.6172], ["O", 0.5986, 0.3728, 0.0441], ["O", 0.7062, 0.3512, 0.3837], ["O", 0.453, 0.063, 0.076], ["Hf", 0.9287, 0.5377, 0.9879], ["O", 0.9125, 0.9353, 0.666], ["O", 0.0187, 0.7395, 0.6551], ["O", 0.3553, 0.4352, 0.6551], ["O", 0.0302, 0.9066, 0.889], ["Ta", 0.8506, 0.0891, 0.5976], ["O", 0.6061, 0.6029, 0.3255], ["O", 0.2199, 0.5932, 0.7763], ["O", 0.1343, 0.5773, 0.5395], ["O", 0.4168, 0.9995, 0.7238], ["O", 0.7922, 0.8132, 0.278], ["O", 0.114, 0.1556, 0.278], ["Ta", 0.387, 0.8211, 0.4871], ["O", 0.35, 0.7626, 0.6416], ["Ta", 0.9215, 0.6995, 0.2582], ["O", 0.7632, 0.7151, 0.74], ["Ta", 0.6736, 0.5816, 0.6959], ["O", 0.0577, 0.1671, 0.0205], ["O", 0.029, 0.4343, 0.0948], ["O", 0.3451, 0.9899, 0.4887], ["O", 0.5604, 0.663, 0.8489], ["O", 0.3899, 0.5118, 0.1918], ["Ta", 0.5465, 0.2015, 0.0491], ["Ta", 0.6031, 0.5084, 0.9564], ["Ta", 0.2922, 0.9182, 0.7708], ["Ta", 0.5141, 0.7908, 0.9778], ["O", 0.3913, 0.8062, 0.1027], ["Hf", 0.6261, 0.1943, 0.3677], ["O", 0.9137, 0.987, 0.2119], ["O", 0.7567, 0.5416, 0.5583], ["O", 0.5236, 0.6, 0.6253], ["O", 0.3646, 0.7856, 0.8684], ["O", 0.9329, 0.2538, 0.2361], ["Ta", 0.3252, 0.3947, 0.2807], ["O", 0.5362, 0.875, 0.5524], ["Ta", 0.7335, 0.514, 0.3919], ["N", 0.6698, 0.4423, 0.7983]]}, "run_times": ["r²SCAN and HSE06 on the channel's crystal in our DFT code (8 atoms): 8 s on 16 vCPUs (Intel Xeon).", "melt, quench and vibrations of the glass with PET-MAD, 6 runs (99 atoms): 874 to 940 s each on 4 vCPUs (Intel Xeon).", "r²SCAN relaxation of the glass in our DFT code, 6 runs (99 atoms): 133 to 1,050 s each on 16 vCPUs (AMD EPYC, Intel Xeon).", "levels of the glass in our DFT code, once with HSE06 and twice with dielectric-dependent PBE0, 6 runs (99 atoms): 275 to 479 s each on 16 vCPUs (AMD EPYC, Intel Xeon).", "melt and quench of the insulator on the channel with PET-MAD, 10 runs (278 atoms): 1,269 to 2,013 s each on 16 vCPUs (AMD EPYC).", "r²SCAN relaxation of the stack in our DFT code, 10 runs (374 atoms): 279 to 721 s each on 16 vCPUs (AMD EPYC, Intel Xeon)."]}